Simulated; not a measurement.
{"formula": "Ag2(PF6)F2", "space_group": "P-3m1", "property": "magnetic ground state among collinear orders", "method": {"name": "r²SCAN", "program": "dft", "known_error": "On oxides and halides that come out as metals without a U in our tests, it told rightly whether a magnet has a net moment or is an antiferromagnet in 25 of 44, and gave moments to 32 of 38 that have no magnetic order. Its competing phases and elements may have used any of our builds. Put on one zero, their energies agreed within 0.13 meV per atom in nine of ten, but about one magnetic run in fifty ended in another state."}, "notes": ["The moments are spins alone, and a site's is that within a sphere whose radius is about 0.4 of its atom's shortest bond.", "A label such as F1 counts that element's sites, in the structure's order.", "Without a U, r²SCAN can turn an insulating oxide or halide with moments into a metal.", "r²SCAN can give a metal moments that are too large, or that the real one lacks, and can choose the wrong order."], "caution": "Some of these results are doubtful; see the notes after them.", "values": {"magnetic_order": "antiferromagnetic", "kind_of_order_is_decided_in_this_method": false, "net_moment_μB_per_formula_unit": 0.0, "site_moments_μB": {"Ag": [0.29, -0.29], "F1": [0.11, -0.11]}, "list_of_orders": [{"order": "the ground state's order (spins opposed in 2/3 of the Ag–Ag pairs at 4.19 Å and none at 4.21 Å)", "energy_meV_per_magnetic_atom": -1.2}, {"order": "spins opposed in 1/3 of the Ag–Ag pairs at 4.19 Å and none at 4.21 Å", "energy_meV_per_magnetic_atom": -1.1}, {"order": "parallel spins", "energy_meV_per_magnetic_atom": 0}, {"order": "spins opposed in all of the Ag–Ag pairs at 4.19 Å and none at 4.21 Å", "energy_meV_per_magnetic_atom": 0.1}]}, "structure": {"cell": {"a": 6.485, "c": 4.21}, "sites": [["Ag", "2d", "1/3", "2/3", 0.2222], ["P", "1a", 0, 0, 0], ["F", "2d", "1/3", "2/3", 0.722], ["F", "6i", 0.1175, 0.8825, 0.2208]], "relaxed_in": "r²SCAN", "starting_structure": "a calculated one from the Alexandria database"}, "ground_state": {"method": "r²SCAN", "program": "dft", "energy_above_hull_meV_per_atom": 78}, "notes_on_the_results": {"notes": ["By their coarse meshes of k-points, the list's energies can be several meV off.", "The magnetic order is undecided, since the lowest states are too close to rank with confidence. One of them has a net moment of 1.0 μB per formula unit, and the values are for another. Spins are opposed in 2/3 of the Ag–Ag pairs at 4.19 Å and in none at 4.21 Å. The spins form alternating (110) layers, 3.2 Å apart. The pairs that F bridges at over 140° are Ag–F–Ag at 4.21 Å (180°), all parallel.", "This is the lowest state found from nine collinear starts. The list's distances and energies, per Ag, are from rougher runs with fewer k-points, on the structure relaxed from parallel spins. With the full k-points, and relaxed only where that promised a gain, this state lies 0.3 meV per Ag below parallel spins. Relaxing this order promised next to no gain, so its structure is the one to which the parallel start relaxed. The list leaves out the state without moments, which lies at +19.8.", "The ground state's Fermi level lies about 0.6 eV below a gap of about 2.5 eV, with 2 holes between them for every 22 atoms."]}}